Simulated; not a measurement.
{"formula": "Li5WBr8", "space_group": "Cmmm", "property": "effective masses", "method": {"name": "r²SCAN+U without spin–orbit coupling or phonons, as the bare bands' conductivity masses, averaged over each edge's carriers at 300 K", "program": "The DFT code and BoltzTraP2 26.3.1"}, "notes": ["A carrier's mass is the harmonic mean over directions.", "The distance to the next band is the least at one k-point, among the states within 0.1 eV of the edge.", "The masses are averaged over magnetic domains.", "Spin–orbit coupling on its heavy atoms can change the masses markedly.", "The moments are held in their order, which a real crystal may have lost at 300 K. Another order, even of nearly the same energy, can halve or double a heavy mass.", "Values are capped at 50 mₑ. A heavier mass is only rough, and the interpolation's noise can make it far too light.", "These masses can depend strongly on the U, and with the same U two codes differed by a quarter in one of our tests. Real carriers in such a crystal may hop as small polarons, which are left out.", "The remaining notes are on the crystal's structure and ground state.", "The gap in r²SCAN+U may be too narrow, but a U on Mo or W can also open a gap in a crystal that is really a metal.", "The magnetic orders were compared without spin–orbit coupling, which is strong on W, and can change which is lowest.", "r²SCAN+U can choose the wrong magnetic order, or give one to a crystal that really has none."], "caution": "Some of these results are doubtful; see the notes after them.", "values": {"electron_mass_mₑ": 8.4, "electron_masses_by_direction_mₑ": {"along a": 6.2, "along c": 6.2, "along b": 29}, "electron_density_of_states_mass_mₑ": 9.8, "effective_density_of_conduction_states_at_300_K_per_cm3": 7.7e+20, "distance_to_the_next_conduction_band_of_its_spin_eV": 0.0, "hole_mass_mₑ": 45, "hole_masses_by_direction_mₑ": {"along a": 25, "along c": "over 50", "along b": "over 50"}, "hole_density_of_states_mass_mₑ": 17, "effective_density_of_valence_states_at_300_K_per_cm3": 1.7e+21, "distance_to_the_next_valence_band_of_its_spin_eV": 0.03}, "structure": {"cell": {"a": 7.791, "b": 10.944, "c": 7.785}, "sites": [["Li", "2a", 0, 0, 0], ["Li", "8m", 0.25, 0.25, 0.2309], ["W", "2d", 0, 0, 0.5], ["Br", "4i", 0, 0.2484, 0], ["Br", "4j", 0, 0.2403, 0.5], ["Br", "8o", 0.2378, 0, 0.2607]], "relaxed_in": "r²SCAN+U (U = 3 eV on W)", "starting_structure": "a guess, made by putting other elements into a structure that a learned potential had relaxed, and scaling its cell"}, "ground_state": {"method": "r²SCAN+U", "program": "dft", "energy_above_hull_meV_per_atom": 0, "magnetic_order": "antiferromagnetic"}, "notes_on_the_results": {"notes": ["Holes: 24.9 mₑ along a, 60 along c and 110 along b, with a harmonic mean of 45.2. Their density-of-states mass, with all bands and valleys, is 16.6 mₑ. At the edge's own wavevector, the next band of its spin lies 0.13 eV lower. Among the states within 0.1 eV of the edge, that vertical distance falls to about 0.03 eV.", "The magnetic cell is twice as large as the crystal's primitive cell. That folds the bands, so the next band can be the same one, brought from another wavevector."], "on_the_method": {"known_error": "We have no test on magnets or on bands as narrow as its electrons' and holes', whose masses depend strongly on the functional and the U, and whose real carriers often hop as small polarons."}}, "run_times": {"this_property": ["r²SCAN+U single point with band energies, 5 runs (28 atoms, 64 k-points, spin-polarised): from 37 s (bands at 30 k-points) to 4.7 min (bands at 320 k-points) on 16 vCPUs (Intel Xeon), summing to 13 min.", "BoltzTraP2, band interpolation and Boltzmann transport (28 atoms, 16 bands, 311 irreducible k-points): 7 s on 4 vCPUs (AMD EPYC).", "Together these used 3.6 vCPU-hours."]}}